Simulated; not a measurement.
{"formula": "Pt7Al2Sn", "space_group": "I4/mmm", "property": "orbital make-up of the electronic states", "method": {"name": "r²SCAN, with Löwdin's projections of the states", "program": "our DFT code", "known_error": "In our tests on 61 crystals, our DFT code and VASP agreed within 0.05 eV on a centre and 1 point on a share nine times in ten, but another choice of orbitals often changes a share by 10 to 60% of itself, and typically moves a centre by 0.1 eV, or by 0.3 for an early metal's d and 0.7 for a metal's p."}, "notes": ["Our DFT code projects the states on free atoms' orbitals, made orthogonal by Löwdin's method, and our own script averages over energy, so counts and shares are approximate.", "A shell's centre is the mean energy of the middle 80% of its filled states, over all its element's atoms, and its marks are the means around their 10% and 90% points. Its count includes its share of the bonds, so a formally empty shell has one too.", "Energies are from the Fermi level, and states are counted down to −12 eV, or −17 for Al 3p, Sn 5s and Sn 5p. A shell may have gaps between its marks, so its centre is a mean and needn't be a level. Weight in a distant band can pull a mark far out, and the centre too.", "Densities of states are of both spins, and are converged to about 5%, except beside narrow peaks and in dips. Those at the Fermi level are averaged over about 0.1 eV, so beside a steep edge they take in its tail.", "The rest of the states lies in shells that aren't named, such as most elements' outer s, or in no orbital, as between the atoms. Most metals' empty p shells aren't projected on, so their neighbours' counts and shares take in part of that weight.", "These states are calculated without spin–orbit coupling, which would split Pt 5d and Sn 5p."], "values": {"filled_shells": {"Pt 5d": {"electrons_per_atom": 9.1, "centre_eV": -3.29, "lower_mark_eV": -5.6, "upper_mark_eV": -1.2}, "Al 3p": {"electrons_per_atom": 2.2, "centre_eV": -4.14, "lower_mark_eV": -7.0, "upper_mark_eV": -0.9}, "Sn 5s": {"electrons_per_atom": 1.4, "centre_eV": -8.21, "lower_mark_eV": -10.5, "upper_mark_eV": -1.2}, "Sn 5p": {"electrons_per_atom": 2.5, "centre_eV": -5.01, "lower_mark_eV": -7.4, "upper_mark_eV": -1.5}}, "states_at_the_fermi_level_per_eV_per_atom": 0.35, "mean_states_per_eV_per_atom_in_ranges_from_the_fermi_level": {"−1.5 to 0 eV": 0.7, "−0.3 to 0 eV": 0.4, "0 to 0.3 eV": 0.28, "0 to 1.5 eV": 0.28}, "shares_at_the_fermi_level_percent": {"Pt 5d": 66, "Al 3p": 10, "Sn 5p": 7, "Sn 5s": 2, "the rest": 15}, "states_at_the_fermi_level_per_eV_per_atom_of_its_element": {"Pt 5d": 0.33, "Al 3p": 0.18, "Sn 5s": 0.067, "Sn 5p": 0.25}}, "structure": {"cell": {"a": 4.056, "c": 19.681}, "sites": [["Pt", "2a", 0, 0, 0], ["Pt", "4d", 0, 0.5, 0.25], ["Pt", "8g", 0, 0.5, 0.1016], ["Al", "4e", 0, 0, 0.1763], ["Sn", "2b", 0, 0, 0.5]], "relaxed_in": "r²SCAN", "starting_structure": "a calculated one from the Alexandria database"}, "ground_state": {"method": "r²SCAN", "program": "our DFT code", "energy_above_hull_meV_per_atom": 77, "magnetic_order": "none"}, "notes_on_the_results": {"notes": ["Within 1.5 eV of the Fermi level the density of states, per eV and atom and averaged over about 0.1 eV, is highest (1.47) at the lower end of that range. Within 1.5 eV of the Fermi level it is lowest (0.21) at +0.30 eV."]}, "run_times": {"this_property": ["Our DFT code, r²SCAN single point with density of states (10 atoms, 9×9×9 k-mesh, 17×17×17 k-mesh for the density of states): 64 s on 16 vCPUs (Intel Xeon)."]}}